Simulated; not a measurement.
{"material": "amorphous SiO₂/largely crystalline HfO₂ with an oxide layer of 50% Nb and 50% Sc", "family": "dipole layers between amorphous silica and largely crystalline hafnia", "design": {"dopant": "Sc", "codopant": "Nb", "share": 50}, "added_cations_1e14_per_cm2": {"Nb": 3.63, "Sc": 3.63}, "method": "Learned potentials made this structure. NEP89 quenched the two films, and PET-MAD relaxed them, and then, with every mass set to 25 u, melted the middle of the stack at 5000 K, held it at 3200 K for 4.5 ps, cooled it to 1400 K in 9 ps and then to 100 K, and relaxed it. r²SCAN at 500 eV (PAW, Γ point, dipole correction) then relaxed it for up to 12 steps, towards 0.12 eV/Å. Atoms tagged 0 stayed where the potentials put them, and those tagged 2 moved as one body. The undoped stacks' and crystalline oxides' values were calculated beforehand in the DFT code, with the same PAW files. A threshold shift is the vacuum step of a blank, which is the same stack with a layer of HfO₂, less this stack's.", "check_against_measurements": "This method missed its check: for six elements, differences between mean shifts were 0.32 V off, where 0.25 was allowed and predicting no change gives 0.44. That supports a large change's direction, and not its size. The other quantities are unchecked. No measured shift was compared for Nb. Measured with Sc alone, in other stacks: −0.05 V for a whole film of its oxide, with fixed charge taken out (Adachi et al., ECS Transactions 11(4), 157, 2007).", "limits": "There is no silicon channel, gate metal or fixed charge, and the layer was put at the interface by hand. The potentials have no explicit long-range electrostatics. PET-MAD's energies favour large dipoles more than r²SCAN's do, so it probably exaggerates differences between layers. The slab's free faces can set its gap. The melt's height is fixed by an assumed volume for each oxide, which the added thickness mostly repeats.", "note": "This is one small glass. Its step scatters from glass to glass by 0.6 to 1.2 V, depending on the layer, so only the mean of many is a prediction. A state's shares are as the DFT code divides it among the atoms, and another division would give other shares.", "zero_of_the_shifts": "The blank only adds HfO₂ to HfO₂, which should shift nothing, yet its vacuum step lies 0.26 ± 0.05 V from that of the stack with no layer, for an unknown cause. So the zero of these shifts is unsure by about that much, and those from the blank were mostly more negative than the measured ones. This layer's mean shift is negative from the blank and positive from the stack with no layer, so the calculation doesn't show which way it moves a threshold.", "threshold_shift_of_all_cells_V": {"mean": -0.1, "standard_error": 0.065, "cells": 128, "mean_from_the_stack_with_no_layer": 0.164}, "r2SCAN": {"vacuum_step_hafnia_less_silica_eV": -0.644, "slab_gap_eV": 3.718, "highest_filled_state_shares": {"O": 0.95, "Si": 0.0, "Hf": 0.04, "Sc": 0.01, "Nb": 0.0}, "lowest_empty_state_shares": {"O": 0.32, "Si": 0.0, "Hf": 0.07, "Sc": 0.01, "Nb": 0.59}, "threshold_shift_V": -0.411, "largest_force_left_eV_per_angstrom": 0.08, "dopants": {"Nb": {"effective_coordination_number": 4.64, "oxygen_bond_angstrom": 1.923, "share_of_its_oxygens_on_Si": 0.05, "share_of_its_oxygens_on_Hf": 0.77}, "Sc": {"effective_coordination_number": 4.43, "oxygen_bond_angstrom": 2.034, "share_of_its_oxygens_on_Si": 0.29, "share_of_its_oxygens_on_Hf": 0.53}}, "Si_O_Si_bridges": 45, "oxygens_on_one_Si": 6, "O_O_bonds": 0}, "structure_from_the_learned_potentials": {"cell_angstrom": [10.5, 10.5, 29.0], "elements": "O Si O O O Si Si Si Si O O Si O O Si O O Si O O O Si O O O O O Si Si Si O O O O O Si O Si O Si O O O Si Si O O O Si Si O O Si O Si O O O O O O Si O O Si O O O O O O Si Hf O O Hf O Hf O Hf O O Hf O Hf O O O O O Hf Hf Hf O O Hf O O O Hf O Hf O Hf O O O O Hf Hf Hf Hf O Hf O O O Hf O O O O O Hf O Hf O O O O Hf O O O O Hf O O O O O Hf O O O O O Sc O Sc O O O O Sc O Nb O Nb O O Nb Nb O O O Sc O", "tags": "000101101000011110101101111000110100010111000001100111101000011001010111222211211122221111112221221122221111221112222112212122111112211121222211111111111111111111111111", "positions_angstrom": [[9.705, 2.914, 5.144], [5.353, 4.503, 6.554], [2.316, 9.972, 5.668], [5.96, 3.913, 10.523], [0.91, 6.389, 7.484], [0.331, 6.994, 14.175], [5.204, 0.168, 11.706], [0.956, 6.766, 5.885], [1.84, 7.126, 11.56], [6.154, 0.969, 7.75], [7.594, 1.298, 5.582], [10.492, 2.656, 8.294], [0.578, 3.699, 7.198], [9.123, 7.487, 10.233], [4.788, 2.768, 10.644], [1.537, 7.216, 9.945], [2.017, 10.237, 10.21], [9.18, 1.547, 5.92], [5.199, 10.253, 10.108], [6.654, 5.392, 6.175], [0.889, 3.83, 11.579], [2.326, 9.953, 11.786], [1.204, 1.643, 8.672], [1.479, 7.68, 15.096], [6.953, 7.665, 14.849], [5.609, 1.816, 11.725], [0.397, 5.377, 14.538], [7.882, 5.614, 7.181], [3.874, 9.891, 6.205], [2.011, 6.292, 8.67], [0.566, 7.139, 12.556], [6.525, 6.373, 9.85], [5.508, 2.968, 6.038], [2.666, 5.753, 11.78], [10.183, 0.298, 5.571], [0.75, 9.684, 6.134], [4.953, 0.424, 5.502], [7.685, 7.436, 9.397], [9.308, 1.839, 7.519], [2.258, 4.411, 10.972], [9.961, 10.213, 9.784], [3.446, 3.36, 11.264], [0.666, 5.363, 5.062], [6.073, 1.426, 6.184], [3.725, 6.947, 6.367], [9.153, 5.271, 6.336], [5.13, 4.514, 8.176], [2.176, 4.81, 9.373], [9.929, 3.176, 11.274], [10.303, 4.247, 5.877], [4.221, 5.457, 5.91], [9.845, 3.222, 9.645], [0.903, 0.081, 9.101], [8.992, 9.562, 12.004], [6.32, 4.851, 9.261], [3.804, 10.355, 7.769], [9.938, 1.627, 11.804], [2.442, 7.147, 5.431], [4.506, 8.368, 6.13], [0.769, 9.697, 7.767], [0.193, 8.203, 5.668], [8.966, 9.131, 10.427], [7.486, 9.05, 9.682], [7.91, 7.113, 7.831], [4.909, 0.551, 8.719], [2.738, 8.403, 11.944], [7.689, 4.542, 8.402], [4.401, 2.0, 9.294], [3.37, 6.848, 7.964], [3.655, 0.257, 12.208], [8.667, 3.869, 11.94], [9.964, 0.277, 12.669], [0.898, 6.553, 23.5], [0.889, 2.551, 21.932], [0.897, 5.076, 22.116], [4.396, 1.299, 23.512], [8.117, 1.051, 17.873], [2.569, 10.336, 18.599], [2.647, 5.402, 23.932], [0.886, 2.429, 19.765], [4.2, 3.508, 18.225], [9.641, 3.655, 20.265], [6.145, 3.962, 22.406], [6.147, 0.151, 23.938], [0.894, 1.296, 23.511], [7.893, 10.33, 22.117], [6.142, 1.133, 19.898], [2.539, 3.738, 20.275], [7.489, 5.985, 19.2], [2.675, 5.167, 16.599], [6.1, 4.77, 18.153], [4.527, 2.232, 19.835], [7.896, 6.552, 23.502], [4.392, 7.8, 21.924], [0.896, 10.331, 22.11], [9.299, 4.968, 18.709], [2.644, 2.593, 23.886], [7.891, 2.552, 21.926], [0.887, 9.162, 18.328], [2.854, 7.409, 16.426], [6.148, 7.842, 23.88], [7.895, 1.301, 23.51], [4.396, 10.327, 22.123], [2.646, 3.96, 22.41], [9.848, 6.51, 19.854], [6.797, 10.404, 15.56], [2.724, 1.232, 20.031], [0.998, 1.122, 18.188], [6.145, 9.214, 22.408], [9.645, 9.217, 22.396], [8.454, 1.409, 15.791], [2.686, 5.111, 18.744], [4.275, 6.736, 15.178], [4.396, 6.547, 23.507], [2.639, 7.845, 23.877], [9.638, 2.596, 23.888], [7.891, 7.802, 21.917], [0.963, 7.703, 19.773], [2.633, 6.49, 20.271], [9.647, 5.407, 23.93], [4.395, 5.076, 22.117], [3.694, 8.593, 18.024], [9.646, 7.847, 23.867], [4.277, 7.733, 19.788], [4.392, 2.548, 21.927], [2.644, 9.213, 22.402], [9.724, 3.004, 16.038], [0.81, 4.005, 18.266], [9.658, 9.033, 20.272], [6.14, 8.538, 20.15], [8.031, 7.813, 19.799], [9.647, 0.152, 23.928], [6.146, 5.401, 23.93], [3.768, 9.399, 15.614], [2.679, 9.081, 20.278], [7.82, 2.162, 19.709], [2.641, 0.15, 23.931], [4.6, 6.093, 18.647], [7.895, 5.079, 22.114], [0.898, 7.801, 21.913], [6.142, 2.593, 23.881], [9.644, 3.964, 22.411], [9.764, 5.762, 16.935], [9.646, 1.166, 19.843], [5.447, 4.397, 16.169], [4.47, 1.704, 15.212], [8.562, 8.614, 17.968], [7.026, 3.375, 12.888], [6.042, 3.728, 20.161], [7.599, 9.292, 13.893], [9.431, 7.717, 14.548], [9.127, 0.347, 14.043], [7.035, 6.07, 16.75], [9.86, 10.483, 16.451], [8.569, 7.316, 16.348], [4.261, 0.783, 17.82], [5.945, 6.019, 15.078], [1.014, 10.292, 12.69], [4.924, 0.192, 16.078], [1.655, 6.784, 18.054], [1.87, 3.007, 15.52], [9.736, 10.355, 18.252], [0.614, 4.218, 16.044], [6.226, 5.072, 13.523], [7.422, 2.493, 14.51], [7.807, 3.592, 18.227], [3.738, 3.357, 16.197], [6.19, 9.842, 12.628]]}, "structure_after_r2SCAN": {"cell_angstrom": [10.5, 10.5, 29.0], "elements": "O Si O O O Si Si Si Si O O Si O O Si O O Si O O O Si O O O O O Si Si Si O O O O O Si O Si O Si O O O Si Si O O O Si Si O O Si O Si O O O O O O Si O O Si O O O O O O Si Hf O O Hf O Hf O Hf O O Hf O Hf O O O O O Hf Hf Hf O O Hf O O O Hf O Hf O Hf O O O O Hf Hf Hf Hf O Hf O O O Hf O O O O O Hf O Hf O O O O Hf O O O O Hf O O O O O Hf O O O O O Sc O Sc O O O O Sc O Nb O Nb O O Nb Nb O O O Sc O", "tags": "000101101000011110101101111000110100010111000001100111101000011001010111222211211122221111112221221122221111221112222112212122111112211121222211111111111111111111111111", "positions_angstrom": [[9.705, 2.914, 5.144], [5.353, 4.503, 6.554], [2.316, 9.972, 5.668], [5.973, 3.904, 10.499], [0.91, 6.389, 7.484], [0.254, 7.13, 13.998], [5.162, 0.195, 11.678], [0.956, 6.766, 5.885], [1.848, 7.186, 11.51], [6.154, 0.969, 7.75], [7.594, 1.298, 5.582], [10.492, 2.656, 8.294], [0.578, 3.699, 7.198], [9.092, 7.516, 10.229], [4.779, 2.782, 10.619], [1.561, 7.259, 9.902], [1.987, 10.231, 10.204], [9.18, 1.547, 5.92], [5.167, 10.244, 10.094], [6.654, 5.392, 6.175], [0.907, 3.86, 11.571], [2.306, 9.986, 11.783], [1.204, 1.643, 8.672], [1.428, 7.821, 14.864], [6.889, 7.777, 14.667], [5.6, 1.823, 11.68], [0.299, 5.515, 14.329], [7.882, 5.614, 7.181], [3.874, 9.891, 6.205], [2.011, 6.292, 8.67], [0.499, 7.255, 12.383], [6.506, 6.385, 9.834], [5.508, 2.968, 6.038], [2.654, 5.809, 11.779], [10.183, 0.298, 5.571], [0.75, 9.684, 6.134], [4.953, 0.424, 5.502], [7.663, 7.452, 9.389], [9.308, 1.839, 7.519], [2.271, 4.455, 10.982], [9.923, 10.23, 9.724], [3.473, 3.418, 11.263], [0.666, 5.363, 5.062], [6.073, 1.426, 6.184], [3.725, 6.947, 6.367], [9.153, 5.271, 6.336], [5.13, 4.514, 8.176], [2.186, 4.826, 9.379], [9.948, 3.234, 11.228], [10.303, 4.247, 5.877], [4.221, 5.457, 5.91], [9.868, 3.308, 9.603], [0.888, 0.085, 9.095], [8.966, 9.644, 11.942], [6.322, 4.861, 9.252], [3.804, 10.355, 7.769], [9.977, 1.665, 11.664], [2.442, 7.147, 5.431], [4.506, 8.368, 6.13], [0.769, 9.697, 7.767], [0.193, 8.203, 5.668], [8.932, 9.162, 10.386], [7.453, 9.069, 9.638], [7.91, 7.113, 7.831], [4.909, 0.551, 8.719], [2.752, 8.445, 11.933], [7.689, 4.542, 8.402], [4.384, 2.003, 9.279], [3.37, 6.848, 7.964], [3.617, 0.33, 12.176], [8.689, 3.925, 11.883], [9.952, 0.359, 12.588], [0.846, 6.7, 23.224], [0.838, 2.697, 21.656], [0.846, 5.223, 21.84], [4.344, 1.446, 23.236], [8.052, 1.154, 17.698], [2.51, 10.469, 18.332], [2.596, 5.549, 23.656], [0.832, 2.562, 19.51], [4.138, 3.637, 17.945], [9.586, 3.792, 19.997], [6.094, 4.109, 22.13], [6.096, 0.297, 23.663], [0.842, 1.442, 23.236], [7.842, 10.476, 21.842], [6.065, 1.282, 19.646], [2.508, 3.864, 20.003], [7.429, 6.107, 18.916], [2.606, 5.274, 16.328], [6.036, 4.881, 17.872], [4.451, 2.382, 19.575], [7.845, 6.698, 23.227], [4.341, 7.946, 21.649], [0.844, 10.478, 21.835], [9.231, 5.093, 18.454], [2.593, 2.739, 23.61], [7.839, 2.699, 21.65], [0.841, 9.281, 18.059], [2.817, 7.546, 16.172], [6.097, 7.988, 23.604], [7.844, 1.447, 23.234], [4.345, 10.474, 21.847], [2.594, 4.107, 22.134], [9.79, 6.646, 19.584], [6.755, 10.535, 15.396], [2.669, 1.36, 19.765], [0.924, 1.246, 17.953], [6.094, 9.36, 22.132], [9.593, 9.363, 22.12], [8.407, 1.555, 15.66], [2.65, 5.235, 18.472], [4.208, 6.838, 14.919], [4.345, 6.693, 23.231], [2.588, 7.991, 23.601], [9.587, 2.743, 23.612], [7.84, 7.948, 21.642], [0.916, 7.822, 19.499], [2.59, 6.614, 19.999], [9.595, 5.554, 23.654], [4.344, 5.222, 21.841], [3.654, 8.733, 17.762], [9.595, 7.994, 23.591], [4.227, 7.862, 19.514], [4.341, 2.695, 21.651], [2.593, 9.36, 22.126], [9.682, 3.139, 15.869], [0.767, 4.132, 18.008], [9.603, 9.179, 19.98], [6.085, 8.657, 19.877], [7.966, 7.92, 19.536], [9.596, 0.299, 23.652], [6.094, 5.547, 23.655], [3.709, 9.507, 15.342], [2.626, 9.212, 20.0], [7.749, 2.3, 19.471], [2.59, 0.297, 23.655], [4.553, 6.228, 18.357], [7.844, 5.226, 21.839], [0.846, 7.948, 21.638], [6.091, 2.74, 23.605], [9.592, 4.111, 22.135], [9.718, 5.901, 16.702], [9.596, 1.302, 19.629], [5.365, 4.509, 15.888], [4.431, 1.82, 14.903], [8.473, 8.726, 17.73], [7.002, 3.465, 12.765], [5.984, 3.869, 19.886], [7.602, 9.398, 13.804], [9.373, 7.889, 14.364], [9.072, 0.53, 13.911], [6.978, 6.138, 16.481], [9.783, 10.587, 16.263], [8.496, 7.417, 16.147], [4.168, 0.934, 17.507], [5.882, 6.127, 14.819], [0.984, 10.33, 12.665], [4.857, 0.315, 15.797], [1.618, 6.908, 17.785], [1.796, 3.116, 15.242], [9.69, 10.469, 18.074], [0.582, 4.346, 15.821], [6.204, 5.203, 13.263], [7.334, 2.637, 14.414], [7.747, 3.705, 17.956], [3.672, 3.458, 15.908], [6.146, 9.861, 12.573]]}, "run_times": ["melt and quench of 2 cells with the learned potential PET-MAD, 64 runs (168 atoms): 2,104 to 5,550 s each on 4 vCPUs (AMD EPYC, Intel Xeon).", "r²SCAN relaxation, 128 runs (168 atoms): 101 to 1,248 s each on 16 vCPUs (AMD EPYC, Intel Xeon).", "HSE06 single point, 4 runs (168 atoms): 422 to 907 s each on 16 vCPUs (AMD EPYC, Intel Xeon)."]}